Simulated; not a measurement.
{"formula": "ScPd2Si", "space_group": "Pnma", "property": "relaxed structure and formation energy", "method": {"name": "r²SCAN", "program": "dft", "known_error": "On alloys and other crystals with few anions or none in our tests, it missed measured formation enthalpies by 0.05 eV per atom and volumes by 1.5% on average. Its competing phases and elements may have used any of our builds. Put on one zero, their energies agreed within 0.13 meV per atom in nine of ten, but about one magnetic run in fifty ended in another state."}, "notes": ["A learned potential took the relaxation's first steps, and DFT finished it. No distortion of lower symmetry was looked for, except any that an order of spins or orbitals brings, so the crystal may be unstable against one.", "The hull is built from a list of measured and predicted phases of these elements, in the same method. Most of those were relaxed by a learned potential and then loosely by DFT, which in a few left the potential's cell as it was.", "In our tests the cohesive energies of 22 transition metals missed by 0.4 eV per atom on average, and a compound carries its elements' errors in proportion.", "The states at the Fermi level are averaged over about 0.1 eV.", "The formation energy is relative to hcp Sc (ferromagnetic in r²SCAN, unlike the real metal; the moments lower that metal by about 40 meV per Sc atom), fcc Pd (ferromagnetic in r²SCAN, unlike the real metal; the moments lower that metal by about 10 meV per Pd atom) and diamond Si."], "caution": "Some of these results are doubtful; see the notes after them.", "structure": {"cell": {"a": 7.022, "b": 6.937, "c": 5.265}, "sites": [["Sc", "4c", 0.0272, 0.25, 0.1356], ["Pd", "8d", 0.1806, 0.0518, 0.5972], ["Si", "4c", 0.3808, 0.25, 0.8684]], "relaxed_in": "r²SCAN", "before_relaxation": {"source": "a calculated one from the Open Quantum Materials Database", "space_group": "Pnma", "cell": {"a": 7.031, "b": 6.982, "c": 5.276}, "sites": [["Sc", "4c", 0.0264, 0.25, 0.1324], ["Pd", "8d", 0.1814, 0.0516, 0.5982], ["Si", "4c", 0.3819, 0.25, 0.8707]]}}, "values": {"formation_energy_eV_per_atom": -0.954, "energy_above_hull_meV_per_atom": 0, "cohesive_energy_eV_per_atom": 5.18, "band_gap_eV": 0.0, "states_at_fermi_level_per_eV_per_atom": 0.41, "unenhanced_sommerfeld_coefficient_mJ_per_K2_per_mol_of_atoms": 0.96, "density_g_per_cm3": 7.4, "volume_Å3_per_atom": 16.03, "magnetic_order": "none", "dimensions_of_bonding": 3, "is_polar": false, "nearest_neighbours_Å": {"Pd–Si": 2.43, "Sc–Si": 2.81}, "neighbours": {"Sc": "3 Si (1 at 2.81 and 2 at 2.85 Å) and 10 Pd at 2.91 to 3.33 Å", "Pd": "3 Si (1 at 2.43, 1 at 2.45 and 1 at 2.52 Å), 4 Pd (1 at 2.75, 1 at 2.83 and 2 at 2.90 Å) and 5 Sc at 2.91 to 3.33 Å [distorted anticuboctahedron]", "Si": "6 Pd (2 at 2.43, 2 at 2.45 and 2 at 2.52 Å) and 3 Sc (1 at 2.81 and 2 at 2.85 Å)"}, "shortest_distances_of_other_pairs_Å": {"Sc–Sc": 3.71, "Si–Si": 3.73}, "lowest_mixture_of_other_formulas": [{"formula": "Sc2Pd3Si2", "space_group": "Pbam", "share_of_atoms": 0.75, "formation_energy_eV_per_atom": -0.981, "structure_is_by_analogy": true}, {"formula": "ScPd5Si", "space_group": "P4/mmm", "share_of_atoms": 0.25, "formation_energy_eV_per_atom": -0.844, "structure_is_from": "Alexandria"}], "energy_above_that_mixture_meV_per_atom": -7}, "notes_on_the_results": {"notes": ["Learned potentials relaxed some other structures of this formula and put them higher, and DFT didn't calculate them, so one may still be lower. The nearest are in space groups Cmcm and Fm-3m, and are estimated to lie about 15 and 145 meV per atom higher.", "The relaxed crystal is itself among the listed phases, one built by analogy with a form of LuPd₂Si.", "No lower state came from starting with parallel or opposed spins."]}, "run_times": {"relaxation_and_ground_state": ["The learned potential PET-MAD, first guess at the structure, which DFT may not use (16 atoms): 12 s on 4 vCPUs (AMD EPYC).", "r²SCAN single point, 2 runs (16 atoms): 14 s (128 k-points, light settings) and 17 s (48 k-points, spin-polarised) on 4 vCPUs (AMD EPYC).", "r²SCAN single point, 9 runs: from 10 s (16 atoms, 128 k-points, spin-polarised, light settings) to 29 s (32 atoms, 64 k-points, spin-polarised, light settings) on 16 vCPUs (AMD EPYC), summing to 2.4 min.", "r²SCAN relaxation (16 atoms, 160 k-points, 6 steps): 21 s on 16 vCPUs (AMD EPYC).", "r²SCAN single point with band energies (16 atoms, 160 k-points, bands at 174 k-points): 16 s on 16 vCPUs (AMD EPYC).", "Together these used 51 vCPU-minutes."]}}